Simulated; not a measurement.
{"series": "The residual resistivity of Al3Nb (D022) with Nb on sites of Al", "what_changes": "their number", "about": "These values are gathered from the members' own records, and the series may have further members that aren't given here. A pair of members is compared in the methods that have both. The methods disagree on it if two put it in opposite orders, each by more than any stated margin, and it's otherwise too close to tell if one is within that margin. Signs are counted likewise. A percentage is null where the mean size is within the margin. Agreement between methods doesn't show that they're right.", "quantities": [{"quantity": "the residual resistivity, in µΩ·cm", "methods_and_checks": ["The Kubo–Greenwood formula on plane-wave DFT in VASP, with our own extrapolation from an added scattering rate η to none, in three random supercells of about 200 sites, with their atoms at rest after relaxations by a learned potential and then PBEsol. The cells' scatter leaves a value unsure by several per cent or more, in all the methods alike, so close members' order is unsure. We didn't calculate whether a crystal would hold so much disorder. We compared about 680 of our results with about 3 defects for each 100 sites, in PBEsol, with the dilute limit by another method and program, which they needn't match exactly. In hosts with ample carriers, about 530 defects with no spin gave a median of 0.99 times that limit, with four fifths between 0.78 and 1.22 times, and all between 0.3 and 2.5. Another 70 weak scatterers, whose limit is under 5 µΩ·cm, gave 0.8 to 2.3 times, and 34 that were run with spin 0.2 to 1.9. In semimetals and other hosts with few carriers, 46 gave 0.1 to 3.3 times. That leaves out the cases that we call unresolved and ten whose guests lay in another place, and no larger amount was compared. The functionals share these errors, so their spread is no bound on them. This method narrowly passed its lab check on crystals. r²SCAN (or PBEsol, for three with moments) was off by a factor of 1.32 on average, where our limit for passing is 1.35, against the measured residual resistivities of 21 crystals with 2 to 26% of vacancies or solutes. It gave 0.6 to 1.3 times the measured value, but 3.5 times for one nitride whose perfect crystal is unstable. It put in the right order all ten pairs that differ only in amount, and whose measured values differ by over 20%. None had interstitials or exchanged atoms, and none was of NiAl, TiN, Ru, Mo, Rh or Ir."], "members": [{"member": "3.1 for each 100 of all its sites, which is 4% of its Al sites", "note": "In r²SCAN, PBEsol and LDA the cells differ so much that the value is over 15% unsure. Above about 300 µΩ·cm, localisation and the functionals' too small gaps matter, so the true value may be far higher. The perfect crystal should give zero, but gives 58 µΩ·cm in PBEsol and 57 µΩ·cm in LDA, as the fit can take low transitions between a crystal's own bands for scattering. This value may be too high by about as much. The perfect crystal has few or slow carriers, which so few k-points sample poorly, so with few or weak defects the value may be off severalfold.", "r²SCAN": 434.0, "PBEsol": 396.0, "LDA": 395.0}, {"member": "6.2 for each 100 of all its sites, which is 8% of its Al sites", "note": "Above about 300 µΩ·cm, localisation and the functionals' too small gaps matter, so the true value may be far higher. The perfect crystal should give zero, but gives 37 µΩ·cm in r²SCAN, 58 µΩ·cm in PBEsol and 57 µΩ·cm in LDA, as the fit can take low transitions between a crystal's own bands for scattering. But these cells' spectrum in PBEsol is flat on average up to 0.3 eV, and each method's value is within 10% of what its lowest 0.05 eV gives with no fit, so the fit probably doesn't err so here. The perfect crystal has few or slow carriers, which so few k-points sample poorly, so with few or weak defects the value may be off severalfold.", "r²SCAN": 352.0, "PBEsol": 327.0, "LDA": 326.0}, {"member": "12.0 for each 100 of all its sites, which is 16% of its Al sites", "note": "The perfect crystal should give zero, but gives 37 µΩ·cm in r²SCAN, 58 µΩ·cm in PBEsol and 57 µΩ·cm in LDA, as the fit can take low transitions between a crystal's own bands for scattering. But these cells' spectrum in PBEsol is flat on average up to 0.3 eV, and each method's value is within 10% of what its lowest 0.05 eV gives with no fit, so the fit probably doesn't err so here. The perfect crystal has few or slow carriers, which so few k-points sample poorly, so with few or weak defects the value may be off severalfold.", "r²SCAN": 254.0, "PBEsol": 238.0, "LDA": 236.0}], "agreement": {"margin": 2.0, "all methods": {"on_each_member's_sign": {"agree": 3, "disagree": 0}, "on_each_pair's_order": {"agree": 3, "disagree": 0}}, "PBEsol against r²SCAN": {"on_each_member's_sign": {"agree": 3, "disagree": 0}, "on_each_pair's_order": {"agree": 3, "disagree": 0}, "mean_difference": -26.3, "mean_absolute_difference_as_percent_of_the_mean_size": 7.6, "mean_absolute_difference_in_changes_between_members_as_percent_of_their_mean_size": 12.2}, "LDA against r²SCAN": {"on_each_member's_sign": {"agree": 3, "disagree": 0}, "on_each_pair's_order": {"agree": 3, "disagree": 0}, "mean_difference": -27.7, "mean_absolute_difference_as_percent_of_the_mean_size": 8.0, "mean_absolute_difference_in_changes_between_members_as_percent_of_their_mean_size": 11.7}}}]}